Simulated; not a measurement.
{"formula": "NaAg2SbBr8", "space_group": "P2/m", "property": "Bader charges", "method": {"name": "r²SCAN+rVV10, with Bader's analysis of the density", "program": "our DFT code", "known_error": "In our tests on over 100 crystals, our DFT code's and VASP's mean charges of an element differed by 0.01 e in the median, and by about 0.3 e at most, in perchlorates, where our DFT code's match a calculation with all the electrons."}, "notes": ["Sites are numbered by element in the order of the structure's list, and are given only where an element's atoms differ by 0.05 e or more.", "A Bader charge is not an oxidation state: in a salt it's usually smaller, and in an alloy it also counts how the atoms share the space.", "Our own script averages the atoms' charges, and gives any maximum of the density on a bond between two like atoms of a non-metal or metalloid to those atoms.", "Electrons between the atoms, as in an electride, count as an atom's unless the density has a maximum there.", "The values leave out spin–orbit coupling.", "The remaining notes are on the crystal's structure and ground state.", "Without a U, r²SCAN+rVV10 can turn an insulating oxide or halide with moments into a metal.", "r²SCAN+rVV10 can give a metal moments that are too large, or that the real one lacks, and can choose the wrong order."], "caution": "The crystal's structure or ground state is in some doubt; see the notes after the results.", "values": {"mean_charges_e": {"Na": 0.87, "Ag": 0.62, "Sb": 1.57, "Br": -0.46}, "charges_of_unlike_sites_e": {"Br1": -0.48, "Br2": -0.4, "Br3": -0.48}, "mean_basin_volumes_Å3": {"Na": 9.1, "Ag": 18.7, "Sb": 18.0, "Br": 35.2}}, "structure": {"cell": {"a": 6.376, "b": 8.076, "c": 6.756, "beta": 92.45}, "sites": [["Na", "1a", 0, 0, 0], ["Ag", "2l", 0.5, 0.246, 0.5], ["Sb", "1b", 0, 0.5, 0], ["Br", "2m", 0.2634, 0, 0.3504], ["Br", "2n", 0.2607, 0.5, 0.3341], ["Br", "4o", 0.2395, 0.2695, 0.8383]], "relaxed_in": "r²SCAN+rVV10", "starting_structure": "a calculated one from the Alexandria database"}, "ground_state": {"method": "r²SCAN+rVV10", "program": "our DFT code", "energy_above_hull_meV_per_atom": 52, "magnetic_order": "ferromagnetic", "kind_of_order_is_decided_in_this_method": false}, "notes_on_the_results": {"notes": ["The remaining notes are on the crystal's structure and ground state.", "The magnetic order is undecided, since a rougher run with opposed spins, which are slight within the atomic spheres, ended near or below parallel spins and wasn't followed up."]}, "run_times": {"this_property": ["Our DFT code, r²SCAN+rVV10 single point with Bader charges (12 atoms, 240 k-points, spin-polarised): 72 s on 16 vCPUs (Intel Xeon)."]}}